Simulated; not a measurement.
{"formula": "In2AlAs3", "space_group": "I-4m2", "property": "point defect", "of": {"defect": "Si on Al's site"}, "method": {"name": "HSE06 supercell at one k-point, with the atoms held where r²SCAN+rVV10 left them after a search in PBEsol, and corrected for its size", "program": "VASP 6.6.1, with our DFT code for the band gap and the permittivities, and pydefect 0.10.1 for the correction"}, "notes": ["Charges from +1 to −3 were calculated, in a supercell of 54 atoms whose images lie 12.6 Å apart. There, at one mean-value k-point, away from Γ, VASP relaxed 19 defect structures with PBEsol, and then, with r²SCAN+rVV10, the best at each charge that the defect held. A relaxation stops, often at its first step in the second functional, once it is predicted to gain under 4 meV more in the first or 8 meV in the second, and that gain is counted. One that runs out of steps may have up to 50 meV left. The size correction (after Kumagai and Oba) uses a static permittivity of 12.9 to 13.2 by axis.", "Only the nearest neighbours are listed, so longer bonds may be left out.", "A shallow level's depth isn't the hybrid's own, since the model takes its mass and permittivity from the study in r²SCAN."], "caution": "The crystal's structure or ground state is in some doubt; see the notes after the results.", "values": {"host_band_gap_eV": 1.12, "stable_charges": [1, 0], "transition_levels": [{"charges": "+1/0", "above_valence_band_eV": 1.12, "below_conduction_band_eV": 0.0, "kind": "shallow donor"}]}, "structure": {"cell": {"a": 4.196, "c": 17.837}, "sites": [["In", "4e", 0, 0, 0.3374], ["Al", "2a", 0, 0, 0], ["As", "2c", 0, 0.5, 0.25], ["As", "4f", 0, 0.5, 0.5742]], "relaxed_in": "r²SCAN+rVV10", "starting_structure": "a calculated one, made by putting other elements into a structure from the Materials Project or the Crystallography Open Database and relaxing it with the learned potential PET-OMat"}, "ground_state": {"method": "r²SCAN+rVV10", "program": "our DFT code", "energy_above_hull_meV_per_atom": 13, "magnetic_order": "none"}, "notes_on_the_results": {"notes": ["VASP then ran HSE06 on two of the defect's structures and on the perfect cell, with the atoms held. Those are the states that were stable in r²SCAN or might become so, and the hybrid hasn't tested any other charge. The valence-band top is the perfect cell's highest level, moved by r²SCAN's step from its k-point to the true top, and the gap of 1.1 eV is HSE06's by our DFT code.", "As the Fermi level rises through the gap, the defect's charge goes from +1 to 0. (+1/0) is shallow: no deeper state of its electron was found, and a hydrogen-like model with a calculated band mass of 0.082 free-electron masses binds it by under 0.01 eV. No negative state was found to be stable in the gap.", "Counting from the valence-band top, the study from r²SCAN+rVV10's energies, in the same gap, has (+1/0) shallow, under 0.01 eV from the conduction-band bottom by a hydrogen-like model.", "At a charge of +1, it has 4 As at 2.42 Å, where Al had 4 As at 2.48 Å.", "The remaining notes are on the crystal's structure and ground state.", "At its size, the gap in r²SCAN+rVV10 is typically 20 to 40% too narrow, by our tests, and can be under half the real one."], "on_the_method": {"known_error": "Twenty donors' levels were 0.13 eV from measured ones on average, but the eight deeper than 0.1 eV were 0.3 off and the worst 1.2."}}, "run_times": {"this_property": ["Our DFT code, r²SCAN single point, 2 runs (6 atoms): 9 s (243 k-points) and 10 s (64 k-points) on 4 vCPUs (AMD EPYC).", "Our DFT code, r²SCAN single point with band energies, 2 runs (6 atoms, 144 k-points): 7 s (bands at 3 k-points) and 16 s (bands at 87 k-points) on 4 vCPUs (AMD EPYC).", "Our DFT code, HSE06 single point (6 atoms, 147 k-points): 22 s on 16 vCPUs (AMD EPYC 9R45).", "Our DFT code, r²SCAN single point with band energies (6 atoms, 147 k-points, bands at 4 k-points): 6 s on 4 vCPUs (AMD EPYC 9R45).", "Our DFT code, r²SCAN DFPT Γ-point phonons, permittivity and Born charges with their ground state (6 atoms, 144 k-points, 576-point k-mesh for the density and further k-points of its own for the field's response): 3.1 min on 4 vCPUs (Intel Xeon 6975P-C).", "pydefect, finite-size charge corrections, 27 runs: 2 to 4 s each on 4 vCPUs (AMD EPYC), summing to 75 s.", "Its runs, timed or not, include those on the perfect crystal, and the semilocal search for the defect's structures."]}}